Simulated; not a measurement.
{"formula": "Li3TaO4", "space_group": "Pmn2_1", "property": "effective masses", "method": {"name": "r²SCAN without spin–orbit coupling or phonons, as the bare bands' conductivity masses, averaged over each edge's carriers at 300 K", "program": "The DFT code and BoltzTraP2 26.3.1", "known_error": "We have no test on bands as narrow as its holes', whose masses depend strongly on the functional, and whose real carriers often hop as small polarons, while in our tests the electrons' masses of 12 semiconductors were 8% off HSE06's."}, "notes": ["A carrier's mass is the harmonic mean over directions.", "The distance to the next band is the least at one k-point, among the states within 0.1 eV of the edge.", "Spin–orbit coupling on its heavy atoms can change the masses markedly.", "Coordinates of k are in the reciprocal axes of the conventional cell.", "The remaining notes are on the crystal's structure and ground state.", "In a wide-gap oxide of Ti, V, Nb, Ta, Mo or W, the gap in r²SCAN is typically 0 to 15% below the measured edge of absorption, by our tests."], "caution": "The crystal's structure or ground state is in some doubt; see the notes after the results.", "structure": {"cell": {"a": 6.51, "b": 5.605, "c": 4.895}, "sites": [["Li", "2a", 0, 0.187, 0], ["Li", "4b", 0.2456, 0.3397, 0.4984], ["Ta", "2a", 0, 0.8366, 0.5053], ["O", "2a", 0, 0.1542, 0.3977], ["O", "2a", 0, 0.8344, 0.8848], ["O", "4b", 0.2355, 0.6758, 0.3968]], "relaxed_in": "r²SCAN", "starting_structure": "a calculated one from the Alexandria database"}, "values": {"electron_mass_mₑ": 0.71, "electron_masses_by_direction_mₑ": {"along a": 0.64, "along c": 0.68, "along b": 0.83}, "electron_density_of_states_mass_mₑ": 0.71, "effective_density_of_conduction_states_at_300_K_per_cm3": 1.5e+19, "conduction_bottom_at": "Γ", "distance_to_the_next_conduction_band_eV": 0.38, "hole_mass_mₑ": 6.7, "hole_masses_by_direction_mₑ": {"along c": 4.4, "along a": 7.1, "along b": 12}, "hole_density_of_states_mass_mₑ": 16, "effective_density_of_valence_states_at_300_K_per_cm3": 1.7e+21, "valence_top_at": "zone-boundary point k = (0.5, 0, 0.5)", "distance_to_the_next_valence_band_eV": 0.0}, "ground_state": {"method": "r²SCAN", "program": "dft", "energy_above_hull_meV_per_atom": 42, "magnetic_order": "none"}, "notes_on_the_results": {"notes": ["Two bands meet at the valence top.", "The remaining notes are on the crystal's structure and ground state.", "The crystal lies 42 meV per atom above another structure of this formula, a measured one (COD 2202041) in space group C2/c."]}, "run_times": {"this_property": ["r²SCAN single point with band energies, 2 runs (16 atoms, 48 k-points): 9 s (bands at 1 k-point) and 11 s (bands at 63 k-points) on 4 vCPUs (AMD EPYC).", "r²SCAN single point with band energies, 4 runs (16 atoms, 48 k-points): from 12 s (bands at 250 k-points) to 15 s (bands at 320 k-points) on 16 vCPUs (AMD EPYC), summing to 53 s.", "BoltzTraP2, band interpolation and Boltzmann transport (16 atoms, 10 bands, 563 irreducible k-points): 8 s on 4 vCPUs (Intel Xeon).", "Together these used 16 vCPU-minutes."]}}